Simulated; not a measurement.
{"formula": "PbBiOsO6", "space_group": "P-31c", "property": "band gap", "method": {"name": "HSE06, without phonons or spin–orbit coupling", "program": "dft", "known_error": "In our tests HSE06 and r²SCAN disagreed on which magnets are half-metals, as on Co₂MnSi and Co₂FeSi, and we have no test of one spin's gap against measurement."}, "notes": ["HSE06 exaggerates a metal's splitting of the spins, and can make a half-metal of one that really has no such gap, or no moments.", "The calculation keeps the crystal's symmetry, so it could miss a gap that needs orbitals or charges to order, or atoms to pair.", "Spin–orbit coupling, which is left out, can open a gap in a partly filled 4d or 5d shell.", "An atomic sphere holds only a third to three quarters of a 4d or 5d ion's spin.", "The remaining notes are on the crystal's structure and ground state.", "Without a U, r²SCAN can turn an insulating oxide or halide with moments into a metal.", "The magnetic orders were compared without spin–orbit coupling, which is strong on Os, and can change which is lowest.", "r²SCAN can give a metal moments that are too large, or that the real one lacks, and can choose the wrong order."], "structure": {"cell": {"a": 5.637, "c": 9.791}, "sites": [["Pb", "2b", 0, 0, 0], ["Bi", "2c", "1/3", "2/3", 0.25], ["Os", "2d", "2/3", "1/3", 0.25], ["O", "12i", 0.0485, 0.3947, 0.6405]], "relaxed_in": "r²SCAN", "starting_structure": "a calculated one from the Alexandria database"}, "values": {"band_gap_eV": 0.0, "sizes_of_the_largest_moments_within_atomic_spheres_μB": {"Os": 0.61}}, "ground_state": {"method": "r²SCAN", "program": "dft", "energy_above_hull_meV_per_atom": 39, "band_gap_eV": 0.0, "band_gap_with_spin_orbit_eV": 0.0, "magnetic_order": "ferromagnetic"}, "notes_on_the_results": {"notes": ["It is a half-metal in HSE06: the minority spin has a gap of 1.50 eV, with the Fermi level about 0.6 eV above the gap's lower edge.", "In r²SCAN it is a half-metal too."]}, "run_times": {"this_property": ["HSE06 single point with band energies (18 atoms, 75 k-points, bands at 13 k-points, spin-polarised): 2.2 min on 16 vCPUs (AMD EPYC).", "HSE06 single point with band energies (18 atoms, 75 k-points, bands at 13 k-points, spin-polarised): 2.2 min on 32 vCPUs (Intel Xeon).", "PBEsol+U single point, 4 runs (18 atoms, 12 k-points, spin-polarised): 9 to 12 s each on 4 vCPUs, summing to 40 s.", "PBEsol+U search for the lowest filling of the orbitals (18 atoms, 12 k-points, spin-polarised, light settings): 58 s on 4 vCPUs (AMD EPYC).", "Together these used 1.9 vCPU-hours."]}}